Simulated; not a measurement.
{"formula": "Ag2CdSiTe2Se2", "space_group": "C2", "property": "point defect", "of": {"defect": "Si vacancy"}, "method": {"name": "HSE06 supercell at one k-point, with the atoms held where r²SCAN+rVV10 left them after a search in PBEsol, and corrected for its size", "program": "VASP 6.6.1, with our DFT code for the band gap and the permittivities, and pydefect 0.10.1 for the correction"}, "notes": ["Charges from +2 to −4 were calculated, in a supercell of 48 atoms whose images lie 11.4 Å apart. There, at one mean-value k-point, away from Γ, VASP relaxed 50 defect structures with PBEsol, and then, with r²SCAN+rVV10, the best at each charge that the defect held. A relaxation stops, often at its first step in the second functional, once it is predicted to gain under 4 meV more in the first or 8 meV in the second, and that gain is counted. One that runs out of steps may have up to 50 meV left. The size correction (after Kumagai and Oba) uses a static permittivity of 10.2 to 11.5 by axis.", "The remaining notes are on the crystal's structure and ground state.", "r²SCAN+rVV10 puts Cu's and Ag's filled d levels too high, so such a compound's gap is typically 0.6 to 1.1 eV too narrow, and can close.", "With spin–orbit coupling a gap in r²SCAN+rVV10 is usually too narrow, so it needn't be nearer the real one than the gap without."], "caution": "Some of these results are doubtful; see the notes after them.", "structure": {"cell": {"a": 13.541, "b": 6.044, "c": 6.004, "beta": 114.75}, "sites": [["Ag", "4c", 0.2487, 0, 0.2842], ["Cd", "2a", 0, 0.533, 0], ["Si", "2b", 0, 0.051, 0.5], ["Te", "4c", 0.1277, 0.8039, 0.8387], ["Se", "4c", 0.1102, 0.253, 0.3738]], "relaxed_in": "r²SCAN+rVV10", "starting_structure": "a calculated one from the Open Quantum Materials Database"}, "values": {"host_band_gap_eV": 1.33, "stable_charges": [2, 0, -2, -3], "further_charges_may_be_stable": true, "transition_levels": [{"charges": "+2/0", "above_valence_band_eV": 0.55, "below_conduction_band_eV": 0.78}, {"charges": "0/-2", "above_valence_band_eV": 1.12, "below_conduction_band_eV": 0.21}, {"charges": "-2/-3", "above_valence_band_eV": 1.2, "below_conduction_band_eV": 0.13}]}, "ground_state": {"method": "r²SCAN+rVV10", "program": "our DFT code", "energy_above_hull_meV_per_atom": 60, "magnetic_order": "none"}, "notes_on_the_results": {"notes": ["VASP then ran HSE06 on seven of the defect's structures and on the perfect cell, with the atoms held. Those are the states that were stable in r²SCAN or might become so, and the hybrid hasn't tested any other charge. The valence-band top is the perfect cell's highest level, moved by r²SCAN's step from its k-point to the true top, and the gap of 1.3 eV is HSE06's by our DFT code. These values leave out spin–orbit coupling, which narrows the ground state's gap by 0.11 eV.", "As the Fermi level rises through the gap, the defect's charge goes from +2 to 0, then −2, then −3. (+2/0) lies 0.55 eV above the valence-band top and 0.78 eV below the conduction-band bottom. It takes more than one electron at once (negative U), and there the charge +1 lies 0.44 eV higher. (0/−2) lies 1.12 eV above the valence-band top and 0.21 eV below the conduction-band bottom. It takes more than one electron at once, but there the charge −1 lies 0.09 eV higher, so near that a negative U isn't shown. (−2/−3) lies 1.20 eV above the valence-band top and 0.13 eV below the conduction-band bottom.", "Counting from the valence-band top, the study from r²SCAN+rVV10's energies, in the same gap, has (+2/0) at 0.35 eV; (0/−1) at 0.81 eV; (−1/−2) at 1.06 eV.", "At a charge of −3, with one unpaired electron and 53% of the atoms' spin on one Te and two Se, its 2 nearest Se (at first 2.29 Å away) move by up to 0.4 Å inwards, and its 2 nearest Te (at first 2.53 Å away) move about 0.2 Å inwards. At a charge of −2, its 2 nearest Se (at first 2.29 Å away) move by up to 0.4 Å inwards, and its 2 nearest Te (at first 2.53 Å away) move about 0.2 Å inwards. At a charge of 0, one Te atom nearby moves 2.3 Å, into the empty site, and then has 2 Se at 2.61 to 2.65 Å and 1 Te at 2.87 Å. At a charge of +2, one Te atom nearby moves 2.3 Å, into the empty site, and then has 2 Se at 2.56 Å and 1 Te at 2.79 Å.", "At a charge of +1 and 0 at least one starting structure didn't settle, or rearranged the whole cell, and is left out. At a charge of −2 or above, the vacancy's holes can bond the anions around it in many ways. So further starting structures brought those anions together, or moved one towards the empty site. The most promising new structures, if any, were also relaxed in r²SCAN+rVV10, and count where it finds them clearly lower. A still lower one isn't ruled out. That near the conduction-band bottom, and at so high a charge, (0/−2) and (−2/−3) may not lie in the gap at all, given the error of the correction for the cell's size. Not every starting structure settled in the search for a distortion that traps a hole at a charge of −2, so a lower state at a charge of −1 may have been missed.", "At a charge of 0 and +2 it has in effect become Te on Si's site beside a vacancy of Te. No barrier to that change was calculated, so a plain vacancy may persist, with other levels. Only the nearest neighbours are listed, so longer bonds may be left out.", "In r²SCAN another spin lay about as low at a charge of −2. The hybrid wasn't run with that spin, so such a charge may be more stable than it seems here."], "on_the_method": {"known_error": "This sort of defect wasn't checked systematically, but donors' levels deeper than 0.1 eV were 0.3 eV from measured ones on average, and anion vacancies' 0.5 eV."}}, "run_times": {"this_property": ["Our DFT code, r²SCAN single point, 2 runs (8 atoms): 10 s (48 k-points) and 22 s (200 k-points) on 4 vCPUs.", "Our DFT code, r²SCAN single point with band energies, 3 runs (8 atoms, 96 k-points): from 16 s (bands at 17 k-points) to 44 s (bands at 180 k-points) on 4 vCPUs, summing to 96 s.", "Our DFT code, HSE06 single point with band energies (8 atoms, 75 k-points, bands at 2 k-points): 2.4 min on 16 vCPUs (AMD EPYC).", "Our DFT code, HSE06 single point (8 atoms, 75 k-points): 1.8 min on 16 vCPUs (AMD EPYC).", "Our DFT code, r²SCAN single point with band energies (8 atoms, 100 k-points, bands at 4 k-points): 16 s on 4 vCPUs (AMD EPYC).", "Our DFT code, r²SCAN DFPT Γ-point phonons, permittivity and Born charges with their ground state (8 atoms, 96 k-points, 648-point k-mesh for the density and further k-points of its own for the field's response): 3.2 min on 16 vCPUs (AMD EPYC).", "pydefect, finite-size charge corrections, 57 runs: 2 to 4 s each on 4 vCPUs, summing to 2.3 min.", "Its runs, timed or not, include those on the perfect crystal, and the semilocal search for the defect's structures."]}}